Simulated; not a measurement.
{"formula": "Pb2MgNpO8", "space_group": "Cmmm", "property": "orbital make-up of the electronic states", "method": {"name": "r²SCAN, with Löwdin's projections of the states", "program": "our DFT code", "known_error": "In our tests on 61 crystals, our DFT code and VASP agreed within 0.05 eV on a centre and 1 point on a share nine times in ten, but another choice of orbitals often changes a share by 10 to 60% of itself, and typically moves a centre by 0.1 eV, or by 0.3 for an early metal's d and 0.7 for a metal's p."}, "notes": ["Our DFT code projects the states on free atoms' orbitals, made orthogonal by Löwdin's method, and our own script averages over energy, so counts and shares are approximate.", "A shell's centre is the mean energy of the middle 80% of its filled states, over all its element's atoms, and its marks are the means around their 10% and 90% points. Its count includes its share of the bonds, so a formally empty shell has one too.", "What a shell has below the lowest energy that is counted, as in the 2s bands of N, O and F, is left out, so its count can be short.", "Energies are from the valence-band top, and states are counted down to −12 eV, or −17 for Pb 6s. A shell may have gaps between its marks, so its centre is a mean and needn't be a level. Weight in a distant band can pull a mark far out, and the centre too.", "In reality the 5f states of Np are much changed by spin–orbit coupling and by correlation, which are left out, so their figures are only a rough guide.", "The shares of the highest filled and the lowest empty state are means over any states that are degenerate with them. Those within 0.3 eV can differ, since a flatter band nearby can outweigh that state.", "The rest of the states lies in shells that aren't named, such as most elements' outer s, or in no orbital, as between the atoms. Most metals' empty p shells aren't projected on, so their neighbours' counts and shares take in part of that weight.", "The d shell of Np is wide enough to take in part of the neighbours' states, so its weight in the filled states can be too high.", "These states are calculated without spin–orbit coupling, which would split Pb 6p.", "The remaining notes are on the crystal's structure and ground state.", "A partly filled 5f shell has several states in r²SCAN, and a calculation can end in one that is up to 0.1 eV per atom above the lowest, with another gap and another ranking of the magnetic orders.", "The ground state's moments on neptunium are the spins alone, without the orbital moments that spin–orbit coupling brings. The real moments on neptunium, and their order, may be quite different, or they may vanish.", "r²SCAN puts the filled 5f levels of neptunium too high and the empty ones too low, so the real gap may be much wider than r²SCAN's, as it was by 1.5 to 2 eV in our tests of three dioxides.", "With spin–orbit coupling a gap in r²SCAN is usually too narrow, so it needn't be nearer the real one than the gap without.", "r²SCAN can choose the wrong magnetic order, or give one to a crystal that really has none."], "values": {"filled_shells": {"Pb 6s": {"electrons_per_atom": 0.9, "centre_eV": -7.29, "lower_mark_eV": -9.4, "upper_mark_eV": -5.7}, "Pb 6p": {"electrons_per_atom": 0.8, "centre_eV": -3.76, "lower_mark_eV": -4.9, "upper_mark_eV": -1.9}, "Np 6d": {"electrons_per_atom": 1.6, "centre_eV": -3.64, "lower_mark_eV": -5.5, "upper_mark_eV": -2.2}, "Np 5f": {"electrons_per_atom": 3.6, "centre_eV": -1.63, "lower_mark_eV": -3.7, "upper_mark_eV": 0.0}, "O 2p": {"electrons_per_atom": 4.8, "centre_eV": -2.45, "lower_mark_eV": -4.9, "upper_mark_eV": -0.9}}, "shares_within_0.3_eV_of_the_valence_band_top_percent": {"Np 5f": 96, "O 2p": 4, "the rest": 1}, "shares_within_0.3_eV_of_the_conduction_band_bottom_percent": {"Np 5f": 45, "Pb 6s": 22, "O 2p": 22, "Np 6d": 1, "the rest": 10}, "shares_of_the_highest_filled_state_percent": {"Np 5f": 96, "O 2p": 4, "the rest": 1}, "shares_of_the_lowest_empty_state_percent": {"Np 5f": 32, "Pb 6s": 27, "O 2p": 25, "Np 6d": 1, "the rest": 16}}, "structure": {"cell": {"a": 7.081, "b": 7.076, "c": 6.492}, "sites": [["Pb", "4k", 0, 0, 0.2419], ["Mg", "2b", 0.5, 0, 0], ["Np", "2c", 0.5, 0, 0.5], ["O", "4g", 0.2023, 0, 0], ["O", "4h", 0.1933, 0, 0.5], ["O", "8n", 0, 0.3161, 0.2632]], "relaxed_in": "r²SCAN", "starting_structure": "a calculated one from the Alexandria database"}, "ground_state": {"method": "r²SCAN", "program": "our DFT code", "energy_above_hull_meV_per_atom": 35, "magnetic_order": "antiferromagnetic"}, "run_times": {"this_property": ["Our DFT code, r²SCAN single point with density of states (24 atoms, 60 k-points, 594-point k-mesh for the density of states, spin-polarised): 2.6 min on 16 vCPUs (Intel Xeon)."]}}